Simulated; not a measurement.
{"formula": "Cs2Pm2US6", "space_group": "C2/m", "property": "orbital make-up of the electronic states", "method": {"name": "r²SCAN+rVV10, with Löwdin's projections of the states", "program": "our DFT code", "known_error": "In our tests on 61 crystals, our DFT code and VASP agreed within 0.05 eV on a centre and 1 point on a share nine times in ten, but another choice of orbitals often changes a share by 10 to 60% of itself, and typically moves a centre by 0.1 eV, or by 0.3 for an early metal's d and 0.7 for a metal's p."}, "notes": ["Our DFT code projects the states on free atoms' orbitals, made orthogonal by Löwdin's method, and our own script averages over energy, so counts and shares are approximate.", "A shell's centre is the mean energy of the middle 80% of its filled states, over all its element's atoms, and its marks are the means around their 10% and 90% points. Its count includes its share of the bonds, so a formally empty shell has one too.", "Energies are from the valence-band top, and states are counted down to −12 eV, or −17 for Cs 5p, Pm 5d, U 6d and S 3p. A shell may have gaps between its marks, so its centre is a mean and needn't be a level. Weight in a distant band can pull a mark far out, and the centre too.", "In reality the 5f states of U are much changed by spin–orbit coupling and by correlation, which are left out, so their figures are only a rough guide.", "The shares of the highest filled and the lowest empty state are means over any states that are degenerate with them. Those within 0.3 eV can differ, since a flatter band nearby can outweigh that state.", "The rest of the states lies in shells that aren't named, such as most elements' outer s, or in no orbital, as between the atoms. Most metals' empty p shells aren't projected on, so their neighbours' counts and shares take in part of that weight.", "The empty d shell of Cs isn't projected on, so the other atoms' shares take in part of that weight.", "The d shells of Pm and U are wide enough to take in part of the neighbours' states, so their weight in the filled states can be too high.", "These states are calculated without spin–orbit coupling, which would split Cs 5p.", "The remaining notes are on the crystal's structure and ground state.", "Pm is calculated as trivalent, with its 4f electrons held in the core, so their moment and levels are left out. Its PAW file is pslibrary's, regenerated with an added f projector that was set by agreement with VASP.", "A partly filled 5f shell has several states in r²SCAN, and a calculation can end in one that is up to 0.1 eV per atom above the lowest, with another gap and another ranking of the magnetic orders.", "The ground state's moments on uranium are the spins alone, without the orbital moments that spin–orbit coupling brings. The real moments on uranium, and their order, may be quite different, or they may vanish.", "r²SCAN puts the filled 5f levels of uranium too high and the empty ones too low, so the real gap may be much wider than r²SCAN's.", "The ground state's values with spin–orbit coupling are our DFT code's without it, plus the changes that VASP finds in r²SCAN, since our DFT code can't add it with our PAW files that hold 4f electrons in the core.", "r²SCAN+rVV10 can choose the wrong magnetic order, or give one to a crystal that really has none."], "caution": "The crystal's structure or ground state is in some doubt; see the notes after the results.", "values": {"filled_shells": {"Cs 5p": {"electrons_per_atom": 6.0, "centre_eV": -8.87, "lower_mark_eV": -9.3, "upper_mark_eV": -8.6}, "Pm 5d": {"electrons_per_atom": 1.8, "centre_eV": null, "lower_mark_eV": null, "upper_mark_eV": -2.2}, "U 6d": {"electrons_per_atom": 2.3, "centre_eV": null, "lower_mark_eV": null, "upper_mark_eV": -2.5}, "U 5f": {"electrons_per_atom": 2.9, "centre_eV": -0.72, "lower_mark_eV": -2.4, "upper_mark_eV": 0.0}, "S 3p": {"electrons_per_atom": 4.8, "centre_eV": -2.58, "lower_mark_eV": -3.6, "upper_mark_eV": -1.7}}, "shares_within_0.3_eV_of_the_valence_band_top_percent": {"U 5f": 88, "S 3p": 9, "Pm 5d": 2, "the rest": 1}, "shares_within_0.3_eV_of_the_conduction_band_bottom_percent": {"U 5f": 77, "S 3p": 11, "Pm 5d": 7, "the rest": 4}, "shares_of_the_highest_filled_state_percent": {"U 5f": 87, "S 3p": 10, "Pm 5d": 2, "the rest": 1}, "shares_of_the_lowest_empty_state_percent": {"U 5f": 76, "Pm 5d": 13, "S 3p": 7, "the rest": 4}}, "structure": {"cell": {"a": 7.146, "b": 12.276, "c": 8.501, "beta": 106.53}, "sites": [["Cs", "4g", 0, 0.17, 0], ["Pm", "4h", 0, 0.3346, 0.5], ["U", "2c", 0, 0, 0.5], ["S", "4i", 0.2603, 0, 0.3184], ["S", "8j", 0.2227, 0.1615, 0.6807]], "relaxed_in": "r²SCAN+rVV10", "starting_structure": "a calculated one from the Alexandria database"}, "ground_state": {"method": "r²SCAN+rVV10", "program": "our DFT code", "energy_above_hull_meV_per_atom": 13, "magnetic_order_without_4f_moments": "antiferromagnetic", "kind_of_order_is_decided_in_this_method": false}, "notes_on_the_results": {"notes": ["Part of Pm 5d lies far down, among the s bands, which pull its lower mark down to −11.8 eV, and can pull its centre too, which comes out at −3.77 eV, so neither is given as a value.", "Part of U 6d lies far down, among the s bands, which pull its lower mark down to −12.4 eV, and can pull its centre too, which comes out at −4.67 eV, so neither is given as a value.", "The highest energy at which Cs 5p holds most of the states is −8.60 eV, and the next band begins 4.40 eV above that.", "The remaining notes are on the crystal's structure and ground state.", "The magnetic order is undecided, since the lowest states are too close to rank with confidence."]}, "run_times": {"this_property": ["Our DFT code, r²SCAN+rVV10 single point with density of states (22 atoms, 48 k-points, 280-point k-mesh for the density of states, spin-polarised): 4.0 min on 16 vCPUs (Intel Xeon)."]}}